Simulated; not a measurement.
{"formula": "Ba4AgAuO", "space_group": "Cmcm", "property": "orbital make-up of the electronic states", "method": {"name": "r²SCAN, with Löwdin's projections of the states", "program": "our DFT code", "known_error": "In our tests on 61 crystals, our DFT code and VASP agreed within 0.05 eV on a centre and 1 point on a share nine times in ten, but another choice of orbitals often changes a share by 10 to 60% of itself, and typically moves a centre by 0.1 eV, or by 0.3 for an early metal's d and 0.7 for a metal's p."}, "notes": ["Our DFT code projects the states on free atoms' orbitals, made orthogonal by Löwdin's method, and our own script averages over energy, so counts and shares are approximate.", "A shell's centre is the mean energy of the middle 80% of its filled states, over all its element's atoms, and its marks are the means around their 10% and 90% points. Its count includes its share of the bonds, so a formally empty shell has one too.", "What a shell has below the lowest energy that is counted, as in the 2s bands of N, O and F, is left out, so its count can be short.", "Energies are from the Fermi level, and states are counted down to −12 eV, or −17 for Ba 5p. A shell may have gaps between its marks, so its centre is a mean and needn't be a level. Weight in a distant band can pull a mark far out, and the centre too.", "Densities of states are of both spins, and are converged to about 5%, except beside narrow peaks and in dips. Those at the Fermi level are averaged over about 0.1 eV, so beside a steep edge they take in its tail.", "The rest of the states lies in shells that aren't named, such as most elements' outer s, or in no orbital, as between the atoms. Most metals' empty p shells aren't projected on, so their neighbours' counts and shares take in part of that weight.", "The empty d shell of Ba is projected on for the shares, and not for the counts.", "The d shell of Ba is wide enough to take in part of the neighbours' states, so its weight at the Fermi level can be too high.", "These states are calculated without spin–orbit coupling, which would split Au 5d and Ba 5p."], "structure": {"cell": {"a": 7.424, "b": 17.789, "c": 7.411}, "sites": [["Ba", "4c", 0, 0.061, 0.25], ["Ba", "4c", 0, 0.42, 0.25], ["Ba", "8d", 0.25, 0.25, 0], ["Ag", "4c", 0, 0.616, 0.25], ["Au", "4c", 0, 0.8783, 0.25], ["O", "4c", 0, 0.2748, 0.25]], "relaxed_in": "r²SCAN", "starting_structure": "a calculated one from the Alexandria database"}, "values": {"filled_shells": {"Ba 5p": {"electrons_per_atom": 5.9, "centre_eV": -14.41, "lower_mark_eV": -14.9, "upper_mark_eV": -13.8}, "Ag 4d": {"electrons_per_atom": 9.9, "centre_eV": -4.94, "lower_mark_eV": -5.0, "upper_mark_eV": -4.9}, "Au 5d": {"electrons_per_atom": 9.9, "centre_eV": -4.54, "lower_mark_eV": -4.7, "upper_mark_eV": -4.4}, "O 2p": {"electrons_per_atom": 5.3, "centre_eV": -3.79, "lower_mark_eV": -4.4, "upper_mark_eV": -3.1}}, "states_at_the_fermi_level_per_eV_per_atom": 0.64, "mean_states_per_eV_per_atom_in_ranges_from_the_fermi_level": {"−1.5 to 0 eV": 0.38, "−0.3 to 0 eV": 0.53, "0 to 0.3 eV": 0.97, "0 to 1.5 eV": 0.9}, "shares_at_the_fermi_level_percent": {"Ba 5d": 72, "Au 5d": 1, "Ag 4d": 1, "the rest": 26}, "states_at_the_fermi_level_per_eV_per_atom_of_its_element": {"Ba 5d": 0.8, "Ag 4d": 0.024, "Au 5d": 0.037, "O 2p": 0.022}}, "ground_state": {"method": "r²SCAN", "program": "our DFT code", "energy_above_hull_meV_per_atom": 51, "magnetic_order": "none"}, "notes_on_the_results": {"notes": ["Within 1.5 eV of the Fermi level the density of states, per eV and atom and averaged over about 0.1 eV, is highest (1.20) at +0.35 eV. Unaveraged, it is under 0.002, as in a gap or a very light band, from about −2.49 to −1.29 eV."]}, "run_times": {"this_property": ["Our DFT code, r²SCAN single point with density of states, 2 runs (14 atoms, 5×5×5 k-mesh, 900-point k-mesh for the density of states): 52 to 57 s each on 16 vCPUs (AMD EPYC).", "Of these, the runs added for the analysis of the shells (methods run: r²SCAN) used 14 vCPU-minutes.", "Of these, the runs added for the analysis of the Fermi level (methods run: r²SCAN) used 15 vCPU-minutes.", "A calculation may also rest on runs that weren't added for it."]}}